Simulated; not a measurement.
{"fragment": "O3", "formula": "O3", "covered_by": "cymene*, 1 in the cell, or 0.6 a nm²", "abbreviations": {"cymene": "p-cymene, C10H14"}, "face": "Ru(10-15)", "about": "Part of a network of reactions for the thermal atomic layer deposition of Ru on itself. The slab was cut from the crystal at rev-vdW-DF2's lattice (a = 2.711, c = 4.276 Å), and is 7.2 Å thick, with its lowest 50% of atoms held. It has narrow (0001) terraces, between steps of both close-packed sorts. In rev-vdW-DF2's tests of this slab with Cl, CO and an adatom, a finer k-mesh than the energies' moved an energy of adsorption by up to 0.01 eV (0.6%), a wider cell (where the site was the same) by 0.01 eV (0.6%), and more held layers by 0.13 eV (7.0%), where the percentages are of those energies' mean size.", "method": "Plane-wave PAW DFT in our DFT code. rev-vdW-DF2 made the structures and vibrations, from starts that learned potentials proposed, and r²SCAN+rVV10, optB88-vdW and RPBE are single points on those structures. optB88-vdW is close kin to rev-vdW-DF2, so their agreement shows little. RPBE has no dispersion, so it binds large fragments too weakly, to the slab and to each other. A star marks what is adsorbed. Energies are electronic, with no zero-point energy unless they say so. PET-MAD ran with D3 dispersion. The slab is Ru100, with its lowest 50 atoms held, in a cell of 1.69 nm² by 25 Å, with a dipole correction. Its k-mesh is 2×2 shifted for structures and 2×2 shifted for energies, which are extrapolated from a Gaussian smearing of 0.2 eV. Each energy had a search for lower electronic states. rev-vdW-DF2's also tested for a magnet, and the other methods have spin only where it found one. In a bond or a structure the slab's atoms are marked (s) and the layer's (l), and z is from the slab's highest atom under the layer alone. Atoms count as bonded within 1.22 times the sum of their covalent radii plus 0.1 Å, and hollows of different stacking aren't told apart. The layer's copies are spectators, and whatever the equation names is added to them. Every structure has that same count, which stay whole on the slab but are arranged anew, and its energy is taken against the layer alone, as its own search arranged it, which needn't be the lowest way. What is added can squeeze the spectators into the rest of a small cell, which can cost more than on a wide face at this coverage. Only a metal atom that is added, bare or in a complex, may bond to spectators, and not if one of its ligands is their like. Any other bond to one counts as another species, and so as another step. Whether such a layer would form, or last at a process's temperature, isn't tested here.", "the_layer_alone_in_rev-vdW-DF2": {"copies_by_their_bonds": {"C to 1 Ru (×5); H to 1 Ru": 1}}, "known_errors": ["Against 9 binding energies of H, O and small molecules on Ru, Rh and Ir, derived from measurements, the mean absolute error was 0.33 eV (29% of the mean size) in rev-vdW-DF2, 0.49 (43%) in r²SCAN+rVV10, 0.33 (29%) in optB88-vdW and 0.29 (25%) in RPBE. In rev-vdW-DF2, all of them were too strong. RPBE's error is mostly that of NH₃ and two alkanes, which it binds too weakly or not at all. In rev-vdW-DF2, 7 differences between them of over 0.2 eV (0.61 on average) were 25% off, and 100% had the right sign. So rev-vdW-DF2 missed our pass mark (0.2 eV and 25%, with differences under 50% off and 85% right in sign). Trends between faces are barely tested. No measured case had a halogen, a precursor or a large ligand, or was on Mo or a compound.", "That check is of clean faces. Among spectators only two values were checked, water's binding among O on Ru and CO's barrier to burning among O on Rh (with 0.44 of a layer, against the measured 0.5), and the mean absolute error was 0.18 eV (20% of the mean size) in rev-vdW-DF2, 0.33 (37%) in r²SCAN+rVV10, 0.18 (21%) in optB88-vdW and 0.27 (30%) in RPBE. These are too few for a pass.", "A lower arrangement may exist. A fragment that is no step's reactant has seldom had such a start.", "Of 161 random states and tops on covered faces, a search twice as long from another seed found one lower by over 0.1 eV for 29 (18%), by 1.12 eV at most, and only a higher one for 25. It found one for 1 of the 2 that had none.", "In 14 random cases with no spin in the narrower cells, VASP's r²SCAN+rVV10 gave the saddles' heights over their two ends within 0.008 eV of this program's on average (1.0% of their mean size), and 0.04 eV at worst."], "search": "The learned potential PET-MAD relaxed 56 starts, and then 48 changes to the lowest. The starts brought the free molecule down onto the layer or into a hole in it, or took its poses from the clean face, so a lower form may lie behind a barrier. Some were set aside, as it broke up (35 starts). Another learned potential relaxed the lowest again. DFT relaxed 6 of the proposed structures.", "outcome": "No minimum was found in which it and the layer both stay whole, with no bond between them that would count as another species. In rev-vdW-DF2 the lowest of the starts that broke gave 3 O*.", "run_times": ["a search for a fragment's layers with the learned potential PET-MAD (220 atoms): 4,286 s on 16 vCPUs (AMD EPYC).", "anneals by molecular dynamics, and relaxations with a learned potential, and not DFT (124 atoms): 98 s on one shared H100.", "relaxations with a learned potential, and not DFT, 2 runs (124 to 127 atoms): 2 s each on one shared H100.", "rev-vdW-DF2 relaxation of a slab in our DFT code, 11 runs (124 to 127 atoms): 366 to 2,985 s each on 16 vCPUs (AMD EPYC, Intel Xeon).", "rev-vdW-DF2 single point on a slab in our DFT code, with a search for lower electronic states, 5 runs (124 to 127 atoms): 66 to 5,533 s each on 16 vCPUs (AMD EPYC, Intel Xeon).", "a search for a fragment's poses with the learned potential PET-MAD (103 atoms): 1,063 s on 16 vCPUs (AMD EPYC).", "a search for a fragment's poses among spectators with the learned potential PET-MAD (127 atoms): 1,437 s on 16 vCPUs (Intel Xeon).", "r²SCAN+rVV10 single point on a slab in our DFT code, with a search for lower electronic states, 3 runs (124 to 127 atoms): 368 to 6,023 s each on 16 vCPUs (AMD EPYC, Intel Xeon).", "optB88-vdW single point on a slab in our DFT code, with a search for lower electronic states, 3 runs (124 to 127 atoms): 65 to 699 s each on 16 vCPUs (AMD EPYC).", "RPBE single point on a slab in our DFT code, with a search for lower electronic states, 3 runs (124 to 127 atoms): 129 to 956 s each on 16 vCPUs (Intel Xeon).", "rev-vdW-DF2 relaxation with a molecule's height held in our DFT code, with the learned potential PET-MAD choosing the steps, 2 runs (127 atoms): 488 to 706 s each on 16 vCPUs (AMD EPYC)."]}